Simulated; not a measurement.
{"formula": "LaPdBi", "space_group": "F-43m", "property": "relaxed structure and ground state", "method": {"name": "PBE0", "program": "dft", "in_general": "The crystal is relaxed with density functional theory in a plane-wave PAW code, using PBE0, a hybrid functional with a quarter of exact exchange, with spin. DFT starts from a learned potential's guess (PET-MAD or PET-OMat) where that lies near the starting structure, and from the starting structure too where the guess goes far. A few collinear magnetic orders are tried wherever a moment survives, and the relaxation keeps the starting symmetry unless such an order lowers it. All this is at 0 K, for perfectly ordered crystals, without zero-point energy, spin–orbit coupling, a Hubbard U or long-range dispersion forces. Here r²SCAN relaxes each crystal first and searches its magnetic orders. PBE0 then relaxes it again on a coarser k-mesh, and its energy is corrected to the usual mesh by the change that r²SCAN shows between the two. In HSE06, where we tested it, that leaves an error of about 2 meV per atom in an insulator, and up to 20 in a metal. Where both functionals give a crystal no moments and a gap of over 0.15 eV, and r²SCAN shows that the coarser mesh displaces its structure, that is corrected in the same way.", "caveats": ["Spin–orbit coupling, which is left out, may narrow or close this gap. In our tests on 266 insulators with bismuth, pooled over methods from PBE and r²SCAN to hybrids and G₀W₀, it took 0.45 eV off the gap in the median, and up to 1.7."]}, "structure": {"cell": {"a": 6.908}, "sites": [["La", "4a", 0, 0, 0], ["Pd", "4c", 0.25, 0.25, 0.25], ["Bi", "4b", 0.5, 0.5, 0.5]], "relaxed_in": "PBE0", "starting_structure": "a calculated one from the Materials Project", "before_relaxation": {"space_group": "F-43m", "cell": {"a": 6.925}, "sites": [["La", "4a", 0, 0, 0], ["Pd", "4c", 0.25, 0.25, 0.25], ["Bi", "4b", 0.5, 0.5, 0.5]]}}, "values": {"volume_Å3_per_atom": 27.47, "density_g_per_cm3": 9.15, "formation_energy_eV_per_atom": -1.264, "band_gap_eV": 1.03, "least_direct_gap_eV": 1.45, "magnetic_order": "none"}, "notes_on_the_results": {"notes": ["Relaxed LaPdBi: space group F-43m, 3 atoms in the primitive cell, 27.47 Å³ per atom, 9.15 g/cm³", "Neighbours: La has 4 Pd at 2.99 Å and 6 Bi at 3.45 Å. Pd has 4 La at 2.99 Å and 4 Bi at 2.99 Å. Bi has 4 Pd at 2.99 Å and 6 La at 3.45 Å.", "Formation energy: −1.264 eV per atom, from double hcp La (space group P6_3/mmc), fcc Pd (space group Fm-3m, ferromagnetic in the lowest state that our search found in PBE0, unlike the real metal) and rhombohedral Bi (space group R-3m).", "Magnetism: no moments. No lower state with moments came from a search in r²SCAN, or from a start with high spins in PBE0.", "r²SCAN had relaxed the crystal to 27.67 Å³ per atom.", "Band gap (PBE0): 1.03 eV, indirect, from Γ to a point near k = (0.75, 0, 0). The least direct gap is 1.45 eV, at Γ. Spin–orbit coupling, which is left out, may narrow or close this gap. In our tests on 266 insulators with bismuth, pooled over methods from PBE and r²SCAN to hybrids and G₀W₀, it took 0.45 eV off the gap in the median, and up to 1.7. On this structure r²SCAN's gap is 0.37 eV, and its least direct gap is 0.66 eV. Here k is in the reciprocal axes of the conventional cell."]}, "run_times": {"this_calculation": ["r²SCAN single point, 6 runs (3 atoms): from 2 s (5×5×5 k-mesh, light settings) to 19 s (8×8×8 k-mesh) on 4 vCPUs, summing to 50 s.", "r²SCAN relaxation (3 atoms, 6×6×6 k-mesh, 4 steps): 15 s on 4 vCPUs (Intel Xeon).", "PBE0 single point, 3 runs (3 atoms): from 7 s (6×6×6 k-mesh) to 18 s (5×5×5 k-mesh) on 16 vCPUs, summing to 38 s.", "PBE0 single point (3 atoms, 5×5×5 k-mesh, spin-polarised): 14 s on 16 vCPUs (AMD EPYC).", "PBE0 relaxation (3 atoms, 5×5×5 k-mesh, 3 steps): 17 s on 16 vCPUs (AMD EPYC).", "r²SCAN single point with band energies, 2 runs (3 atoms, 7×7×7 k-mesh): 9 s (bands at 8 k-points) and 14 s (bands at 69 k-points) on 4 vCPUs.", "PBE0 single point with band energies (3 atoms, 6×6×6 k-mesh, bands at 1 k-point): 11 s on 16 vCPUs (AMD EPYC).", "Together these used 27 vCPU-minutes."]}}